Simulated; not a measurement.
{"formula": "WCoRh2", "space_group": "Amm2", "property": "Bader charges", "method": {"name": "r²SCAN, with Bader's analysis of the density", "program": "our DFT code", "known_error": "In our tests on over 100 crystals, our DFT code's and VASP's mean charges of an element differed by 0.01 e in the median, and by about 0.3 e at most, in perchlorates, where our DFT code's match a calculation with all the electrons."}, "notes": ["Sites are numbered by element in the order of the structure's list, and are given only where an element's atoms differ by 0.05 e or more.", "A Bader charge is not an oxidation state: in a salt it's usually smaller, and in an alloy it also counts how the atoms share the space.", "Our own script averages the atoms' charges, and gives any maximum of the density on a bond between two like atoms of a non-metal or metalloid to those atoms.", "Electrons between the atoms, as in an electride, count as an atom's unless the density has a maximum there.", "The values leave out spin–orbit coupling.", "The remaining notes are on the crystal's structure and ground state.", "r²SCAN puts the magnetic metals Cr, Fe and Co too low in energy beside many of their compounds, so one that has been made can seem unstable, most of all where that element is among its competing phases.", "r²SCAN can give a metal moments that are too large, or that the real one lacks, and can choose the wrong order."], "values": {"mean_charges_e": {"W": 0.99, "Co": 0.06, "Rh": -0.52}, "charges_of_unlike_sites_e": {"Rh1": -0.57, "Rh2": -0.56, "Rh3": -0.48}, "mean_basin_volumes_Å3": {"W": 13.4, "Co": 11.0, "Rh": 14.6}}, "structure": {"cell": {"a": 4.294, "b": 5.381, "c": 9.287}, "sites": [["W", "2a", 0, 0, 0], ["W", "2b", 0.5, 0, 0.3309], ["Co", "4d", 0, 0.2467, 0.2481], ["Rh", "2a", 0, 0, 0.4968], ["Rh", "2b", 0.5, 0, 0.834], ["Rh", "4e", 0.5, 0.2492, 0.0895]], "relaxed_in": "r²SCAN", "starting_structure": "a calculated one from the Open Quantum Materials Database"}, "ground_state": {"method": "r²SCAN", "program": "our DFT code", "energy_above_hull_meV_per_atom": 49, "magnetic_order": "antiferromagnetic"}, "run_times": {"this_property": ["Our DFT code, r²SCAN single point with Bader charges (16 atoms, 432 k-points, spin-polarised): 39 s on 16 vCPUs (AMD EPYC)."]}}